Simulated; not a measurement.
{"formula": "Sr2CdRhO6", "space_group": "P2_1/c", "property": "magnetic ground state among collinear orders", "method": {"name": "r²SCAN", "program": "dft", "known_error": "On insulators without a U in our tests, it told rightly whether a magnet has a net moment or is an antiferromagnet in 124 of 135, missed measured ordered moments by 0.4 μB on average, and gave an order to 9 of 22 that really have none. Its competing phases and elements may have used any of our builds. Put on one zero, their energies agreed within 0.13 meV per atom in nine of ten, but about one magnetic run in fifty ended in another state."}, "notes": ["The moments are spins alone, and a site's is that within a sphere whose radius is about 0.4 of its atom's shortest bond. That holds only a third to three quarters of a 4d or 5d ion's spin.", "A label such as O1 counts that element's sites, in the structure's order."], "caution": "Some of these results are doubtful; see the notes after them.", "values": {"magnetic_order": "antiferromagnetic", "kind_of_order_is_decided_in_this_method": true, "net_moment_μB_per_formula_unit": 0.0, "site_moments_μB": {"Rh": [1.27, -1.27], "O1": [0.18, -0.18], "O2": [0.19, -0.19], "O3": [0.17, -0.17]}, "list_of_orders": [{"order": "spins opposed in all of the Rh–Rh pairs at 5.70 Å, half at 5.73 Å and all at 5.83 Å", "energy_meV_per_magnetic_atom": -5.2}, {"order": "the ground state's order (spins opposed in none of the Rh–Rh pairs at 5.70 Å, half at 5.73 Å and all at 5.83 Å)", "energy_meV_per_magnetic_atom": -5.2}, {"order": "spins opposed in none of the Rh–Rh pairs at 5.70 Å, all at 5.73 Å and none at 5.83 Å", "energy_meV_per_magnetic_atom": -4.0}, {"order": "spins opposed in none of the Rh–Rh pairs at 5.70 Å, half at 5.73 Å and none at 5.83 Å", "energy_meV_per_magnetic_atom": -2.2}, {"order": "parallel spins", "energy_meV_per_magnetic_atom": 0}]}, "structure": {"cell": {"a": 5.698, "b": 5.832, "c": 9.876, "beta": 125.01}, "sites": [["Sr", "4e", 0.26, 0.0482, 0.7496], ["Cd", "2a", 0, 0, 0], ["Rh", "2d", 0.5, 0, 0.5], ["O", "4e", 0.1884, 0.0242, 0.2697], ["O", "4e", 0.2663, 0.6878, 0.0397], ["O", "4e", 0.3618, 0.2279, 0.0458]], "relaxed_in": "r²SCAN", "starting_structure": "a calculated one from the Alexandria database"}, "ground_state": {"method": "r²SCAN", "program": "dft", "energy_above_hull_meV_per_atom": 4}, "notes_on_the_results": {"notes": ["By their coarse meshes of k-points, the list's energies can be several meV off.", "Spins are parallel out to 5.70 Å, and opposed in half of the Rh–Rh pairs at 5.73 Å and in half at 5.75 Å. The spins form (010) layers 2.9 Å apart, two up and two down.", "This is the lowest state found from nine collinear starts. The list's distances and energies, per Rh, are from rougher runs with fewer k-points, on the structure relaxed from parallel spins. With the full k-points, and relaxed only where that promised a gain, this state lies 5.4 meV per Rh below parallel spins. Relaxing this order promised next to no gain, so its structure is the one to which the parallel start relaxed. The list leaves out further states, from −2.1 up.", "Without a U, the gap in r²SCAN of a compound with moments on an open d shell can be several times too narrow.", "The ground state leaves out spin–orbit coupling, which is strong on Rh, and can change or remove the moments, and with them the order and any gap."]}}